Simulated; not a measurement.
{"formula": "AgW(PO4)2", "space_group": "C2/m", "property": "electronic permittivity and Born charges", "method": {"name": "HSE06 perturbation theory, with the ions held, on the structure from r²SCAN+U (U = 3 eV on W), in its magnetic order and averaged over that order's domains", "program": "dft", "known_error": "In our tests of HSE06 on 15 magnetic insulators, beside four in which it gave no value or didn't finish, the electronic permittivity was typically 6% from the measured one, and no crystal's mean error was much over 10%, except in two compounds of Eu, whose values were 20 and 51% too high, but no tested crystal had a moment on a 4d or 5d metal."}, "notes": ["The indices and the reflectance, at normal incidence, hold well below the gap and above the vibrations, and the polarisability is by Clausius and Mossotti's relation. A single permittivity is a mean over directions, and the single index and the reflectance follow from the mean electronic permittivity. The principal indices are listed lowest first, and the birefringence is their spread.", "Tensors have x along a and y in the plane of a and b, and a Born tensor is that of the atom at its site's listed position, with a row for each direction of the field. An element's sites are numbered in the structure's order.", "The structure's stability wasn't tested in HSE06.", "The values leave out spin–orbit coupling.", "The remaining notes are on the crystal's structure and ground state.", "The gap in r²SCAN+U may be too narrow, but a U on Mo or W can also open a gap in a crystal that is really a metal.", "The magnetic orders were compared without spin–orbit coupling, which is strong on W, and can change which is lowest.", "r²SCAN+U can choose the wrong magnetic order, or give one to a crystal that really has none.", "A U can give moments to a compound with one d electron that really has none, as it does the metal SrVO₃, and VO₂, whose ions really pair.", "With a U, an order of the d orbitals can distort a crystal far more than it really does."], "values": {"electronic_permittivity": 3.21, "refractive_index": 1.79, "principal_refractive_indices": [1.71, 1.828, 1.832], "birefringence": 0.121, "reflectance_below_the_gap": 0.08, "electronic_polarisability_Å3_per_formula_unit": 17.4, "electronic_permittivity_tensor": [[3.32, 0, 0.12], [0, 3.34, 0], [0.12, 0, 2.96]], "born_charges_e": [{"site": "Ag", "mean": 1.23, "tensor": [[1.42, 0, 0.19], [0, 0.71, 0], [0.44, 0, 1.55]]}, {"site": "W", "mean": 6.32, "tensor": [[6.93, 0, 1.34], [0, 7.22, 0], [-0.51, 0, 4.8]]}, {"site": "P", "mean": 4.44, "tensor": [[4.67, 0, -0.57], [0, 5.05, 0], [0.68, 0, 3.61]]}, {"site": "O1", "mean": -2.14, "tensor": [[-3.88, 0, 1.48], [0, -1.19, 0], [0.89, 0, -1.34]]}, {"site": "O2", "mean": -1.56, "tensor": [[-1.53, 0, -0.43], [0, -1.13, 0], [-0.64, 0, -2.02]]}, {"site": "O3", "mean": -2.26, "tensor": [[-1.72, -1.14, -0.63], [-1.06, -3.34, -1.27], [-0.45, -0.88, -1.71]]}]}, "structure": {"cell": {"a": 8.373, "b": 5.285, "c": 7.802, "beta": 96.47}, "sites": [["Ag", "2a", 0, 0, 0], ["W", "2c", 0, 0, 0.5], ["P", "4i", 0.3299, 0, 0.2962], ["O", "4i", 0.2216, 0, 0.4456], ["O", "4i", 0.2439, 0, 0.1199], ["O", "8j", 0.058, 0.2648, 0.6721]], "relaxed_in": "r²SCAN+U (U = 3 eV on W)", "starting_structure": "a calculated one from the Alexandria database"}, "ground_state": {"method": "r²SCAN+U", "program": "dft", "energy_above_hull_meV_per_atom": 29, "magnetic_order": "antiferromagnetic"}, "notes_on_the_results": {"notes": ["The remaining notes are on the crystal's structure and ground state.", "The crystal's relaxation began in space group P-3m1 with 12 atoms in the primitive cell, and didn't keep that symmetry."]}, "run_times": {"this_property": ["HSE06 single point (24 atoms, 16 k-points, spin-polarised): 6.2 min on 16 vCPUs (Intel Xeon).", "HSE06 DFPT permittivity and Born charges with their ground state (24 atoms, 16 k-points, further k-points of its own for the field's response, spin-polarised): 6.3 min on 32 vCPUs (Intel Xeon).", "Together these used 5.0 vCPU-hours."]}}